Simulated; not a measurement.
{"formula": "Ba2CeAg5S6", "space_group": "C2/m", "property": "refractive index and optical absorption", "method": {"name": "r²SCAN by independent particles, moved to HSE06's gap, without excitons, local fields, phonons or spin–orbit coupling", "program": "dft", "known_error": "We have no test on magnets, and in our tests on 54 other crystals with direct gaps over 1.2 eV, it missed the refractive index measured below the gap by 3% on average."}, "notes": ["Spin–orbit coupling, which is left out, splits a partly filled f shell, and may change the gap and this spectrum markedly.", "The onsets share the error of HSE06's gap. We have no test on such magnets, and in our tests on 44 magnetic insulators of 3d metals HSE06 missed the measured gap by 0.7 eV on average.", "Coordinates of k are in the reciprocal axes of the conventional cell.", "The remaining notes are on the crystal's structure and ground state.", "r²SCAN leaves the 4f electron of trivalent Ce at the Fermi level, which can make an insulator a metal. A partly filled 4f shell has several states in r²SCAN, and a calculation can end in one that is up to 0.1 eV per atom above the lowest.", "Beside the open 4f shell of trivalent Ce, Eu or Yb, the gap in r²SCAN usually opens at the 4f levels, and was 4 to 8 times too narrow in our tests on five oxides.", "r²SCAN can choose the wrong magnetic order, or give one to a crystal that really has none."], "caution": "Some of these results are doubtful; see the notes after them.", "structure": {"cell": {"a": 14.004, "b": 4.252, "c": 11.244, "beta": 94.79}, "sites": [["Ag", "2a", 0, 0, 0], ["Ag", "4i", 0.0194, 0, 0.2533], ["Ag", "4i", 0.3562, 0, 0.0371], ["Ba", "4i", 0.2515, 0, 0.7078], ["Ce", "2d", 0, 0.5, 0.5], ["S", "4i", 0.1307, 0, 0.4489], ["S", "4i", 0.1583, 0, 0.0998], ["S", "4i", 0.4141, 0, 0.2594]], "relaxed_in": "r²SCAN", "starting_structure": "a calculated one, made by putting other elements into a structure from the Materials Project or the Crystallography Open Database and relaxing it with the learned potential PET-OMat"}, "values": {"refractive_index_at_long_wavelengths": 2.35, "electronic_permittivity": 5.51, "refractive_index_at_589_nm": 2.45, "refractive_index_at_589_nm_by_polarisation": {"along b": 2.42, "at 34° from a": 2.43, "at 39° from c": 2.49}, "birefringence_at_long_wavelengths": 0.068, "birefringence_at_589_nm": 0.077, "abbe_number": null, "onset_of_direct_absorption_at_1_per_μm_eV": 3.53, "onset_above_band_gap_eV": 1.29, "onset_of_direct_absorption_at_10_per_μm_eV": 4.18, "direct_absorption_at_589_nm_per_μm": 0, "efficiency_of_an_ideal_solar_cell_0.5_μm_thick_by_direct_absorption_percent": 2.9}, "ground_state": {"method": "r²SCAN", "program": "dft", "energy_above_hull_meV_per_atom": 0, "magnetic_order": "ferromagnetic", "kind_of_order_is_decided_in_this_method": false}, "notes_on_the_results": {"notes": ["Every transition is moved up by 1.60 eV, which makes the least direct gap 2.40 eV, as in HSE06. The band gap in HSE06 is 2.24 eV, and without a phonon or the flip of a spin nothing is absorbed between the two.", "The transition across r²SCAN's least direct gap, at the zone-boundary point k = (1, 0, −0.5), is weak: its Kane energy 2|p|²/m is 0.01 eV, as a mean over polarisations. The first transition at that point whose mean Kane energy is 1 eV or more lies 2.29 eV higher.", "Direct absorption that is under 1 per μm, but can still matter in a thick piece, begins at the least direct gap of 2.40 eV.", "Some polarisation reaches 1 per μm at 3.50 eV, and at 3.73 eV all of them do, a spread of 0.23 eV. The first polarisation lies at 30° from a and the last at 35° from c, 89° apart.", "Up to 9 eV, the mean ε₂, smoothed by 0.1 eV, has a peak of 9.1 at 6.1 eV.", "The mean index rises by 0.0856 from 656 to 486 nm, for an Abbe number of 16.9, which doesn't count, since the crystal absorbs at or near those wavelengths.", "Sunlight (AM1.5G) offers 10.0 mA/cm² above the band gap of 2.24 eV, of which a film 500 nm thick on a mirror, with no reflection at its front, absorbs 1.7 by direct transitions. With only the radiative loss of a perfect absorber with that gap, a film's efficiency would be 2.9%. That is as uncertain as the absorption near the edge.", "The shift exceeds the gap that it corrects, so the strength of the absorption near the edge is uncertain. Where that absorption is strong, the index is uncertain too, even at long wavelengths. In a magnet one shift for all transitions is crude, and those within an ion's own shell, which colour many such crystals, are missing. r²SCAN misplaces the f levels of Ce, so the transitions from or to them are unreliable.", "The remaining notes are on the crystal's structure and ground state.", "The magnetic order is undecided, since the lowest states are too close to rank with confidence.", "The gap depends on the order: in r²SCAN and on the same k-points, another state, with opposed spins and no net moment, has a gap that is 0.07 eV wider."]}, "run_times": {"this_property": ["HSE06 single point with band energies (14 atoms, 24 k-points, bands at 4 k-points, spin-polarised): 9.1 min on 16 vCPUs (Intel Xeon).", "r²SCAN single point with independent-particle optics, 2 runs (14 atoms, 120 k-points, spin-polarised): 90 s (1 k-point for the optics, 43 empty bands) and 7.0 min (84 empty bands, k·p interpolation between the k-points) on 16 vCPUs.", "Together these used 4.7 vCPU-hours."]}}